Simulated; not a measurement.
{"material": "I4/mmm Gd₂BiO₂(001) on I-43d Y₂C₃(100)", "family": "joints between two conductors", "design": {"substrate": "Y2C3", "film": "Gd2BiO2", "fit": 1}, "method": "One abrupt interface between two stoichiometric slabs in vacuum, at 0 K, with the film strained to the substrate. Indices are on the axes of each space group's standard setting. Each crystal was relaxed beforehand in r²SCAN+rVV10 in VASP. The learned potential PET-MAD ranked its faces and endings, and with D3 chose the arrangement, and but for magnetic metals and some other magnets set the film's thinning and inner displacements and each slab's far face, which DFT holds as they are. r²SCAN+rVV10 in our DFT code (PAW, 480 eV, dipole correction) relaxed up to 6 Å on each side of the interface, and the same atoms of each slab alone, for up to three pairs of endings. The values are those of the pair with the highest work of separation less the cost of its two cuts, which is the potential's less what the bare slabs gain in DFT.", "check_against_measurements": {"summary": "The works were compared with published values for 30 pairs. The 6 pairs of solid elements, whose values rest on estimated surface energies, were 0.27 J/m² off (root mean square), but the 24 of a metal on a carbide, nitride or boride, mostly measured as liquid drops and then raised by 28% (the median by which the solid metals' calculated surface energies exceed their liquids' measured surface tensions), were 1.3 J/m² too high on average, and their differences hardly beat predicting none (1.15 against 1.26 J/m²). The work functions of 41 faces, nearly all of elements, were 0.31 eV off, and 0.11 eV too low on average. Works between other compounds, and the distance, are unchecked. About a fifth of the library was added after this comparison: most of its magnets, ordered alloys and semimetals, every crystal of over 24 atoms, and those with Pr, Nd or a noble gas.", "properties": {"work of separation": {"bar": "missed, with an error in a change of 1.18 J/m², against a bar of 0.45 and 1.44 for predicting no change", "least_change_taken_as_resolved": "1.45 J/m²"}, "contact potential": {"bar": "missed, with an error in a change of 0.41 eV, against a bar of 0.30 and 0.82 for predicting no change", "least_change_taken_as_resolved": "0.45 eV"}}}, "known_limit": "Where our DFT code holds a lanthanide's 4f shell in the core, it uses pslibrary's PAW files with an added f projector. That projector was set by agreement with VASP, so a repeat in VASP isn't wholly independent.", "warnings": ["The 4f electrons of Gd are held in the core, as for a trivalent atom, by pslibrary's PAW files with an added f projector that was set by agreement with VASP.", "Nothing tests how far the two crystals would react in time, or whether this interface could be grown. Other faces, endings or oxygen contents can give very different values."], "caution": "Some of these results are doubtful; see the notes after them.", "substrate": {"formula": "Y2C3", "space_group": "I-43d", "lattice_lengths_A": [8.221, 8.221, 8.221], "face": "(100)", "cells_in_the_ending": 1, "outer_planes_before_relaxing": "Y₂C, Y₂C at 1.3 Å, C₄ at 1.7 Å, Y₂C at 2.1 Å", "on_the_relaxed_bare_face": "each element's outermost atom lies at a depth of 0.0 Å for Y and 0.6 Å for C", "bare_work_function_eV": 2.91}, "film": {"formula": "Gd2BiO2", "space_group": "I4/mmm", "lattice_lengths_A": [3.882, 3.882, 13.511], "face": "(001)", "cells_in_the_ending": 1, "outer_planes_before_relaxing": "Bi, Gd at 2.3 Å", "on_the_relaxed_bare_face": "each element's outermost atom lies at a depth of 0.0 Å for Bi, 3.4 Å for Gd and 4.4 Å for O", "note": "The lattice lengths are the unstrained crystal's, and the bare levels the strained film's.", "bare_work_function_eV": 4.83}, "fit": "9 cells of Gd₂BiO₂(001) on 2 of Y₂C₃(100), with [100] along [01-1], in 135.2 Å² and 210 atoms; the film is strained by −0.2% and −0.2% in the plane and +0.2% along its normal", "values": {"work_of_separation_J_per_m2": 1.99, "shortest_distance_across_A": 2.84, "contact_potential_eV": 1.92}, "standard_errors": {}, "definitions": {"work_of_separation_J_per_m2": "The energy to part the interface into two relaxed slabs, with the film still strained.", "shortest_distance_across_A": "The shortest distance between an atom of the substrate and one of the film.", "contact_potential_eV": "The film's work function less the substrate's, on the bare faces that join."}, "search": ["the learned potential PET-MAD, with D3's dispersion, relaxed 48 placings of 6 pairs of endings, and has a work of separation of 1.99 J/m² for this one", "Y₂C₃ ends, before relaxing and in one cell of its face, in Y₂C, Y₂C at 1.3 Å, C₄ at 1.7 Å, Y₂C at 2.1 Å", "Gd₂BiO₂ ends, before relaxing and in one cell of its face, in Bi, Gd at 2.3 Å", "the potential has no spin, and was given Y in place of Gd"], "other_endings": ["in the same DFT with Y₂C₃ ending in C₄, Y₂C at 0.4 Å, Y₂C at 1.7 Å, C₄ at 2.1 Å and Gd₂BiO₂ ending in Gd, O₂ at 1.1 Å, Gd at 2.3 Å, which ranks 0.46 J/m² behind: contact potential +0.30 eV and work of separation 1.62 J/m², with a bare work function of 3.72 eV for Y₂C₃, a bare work function of 4.01 eV for Gd₂BiO₂ and Gd–C nearest across (its joined cell's furthest atom, of C, moved 0.44 Å)", "in the same DFT with Y₂C₃ ending in C₂, Y₂C at 0.4 Å, Y₂C at 1.7 Å, C₄ at 2.1 Å, which ranks 0.56 J/m² behind: contact potential +1.96 eV and work of separation 1.45 J/m², with a bare work function of 2.86 eV for Y₂C₃ and Bi–C nearest across (its joined cell's furthest atom, of Bi, moved 1.56 Å; less sure, for a rearranged joined cell, a rearranged bare slab and the start of a reaction or of mixing)"], "bonding": "shortest distance across 2.84 Å (Bi–Y, the film's atom first); contacts within 1.17 times their covalent radii and 0.7 Å of both atoms' shortest: Bi–Y 17.8 per nm² at 2.84–3.93 Å", "structure": {"cell_A": [[8.221, 8.221, 0.0], [-8.221, 8.221, 0.0], [0.0, 0.0, 38.4]], "symbols": "C C C C C Y Y Y Y C C C C C C Y Y Y Y C C C C C C Y Y Y Y C C C C C C Y Y Y Y C C C C C C Y Y Y Y C C C C C C Y Y Y Y C C C C C C Y Y Y Y C C C C C C Y Y Y Y C C C C C C Y Y Y Y C C C C C C Y Y Y Y C C C C C C Y Y Y Y C C C C C C Y Y Y Y C Gd O O Gd Bi Gd O O Gd Bi Gd O O Gd Bi Gd O O Gd Bi Gd O O Gd Bi Gd O O Gd Bi Gd O O Gd Bi Gd O O Gd Bi Gd O O Gd Bi Gd O O Gd Bi Gd O O Gd Bi Gd O O Gd Bi Gd O O Gd Bi Gd O O Gd Bi Gd O O Gd Bi Gd O O Gd Bi Gd O O Gd Bi Gd O O Gd Bi", "substrate_atoms": 120, "positions_from_the_learned_potential_A": [[-0.48, 10.24, 7.25], [4.6, 6.19, 7.25], [-1.64, 9.88, 6.91], [5.76, 6.55, 6.91], [-6.16, 8.21, 7.29], [-0.41, 15.97, 7.46], [-3.69, 8.69, 7.47], [1.53, 2.49, 8.63], [2.59, 5.74, 8.64], [-6.15, 8.23, 8.59], [0.04, 5.83, 9.22], [-4.15, 10.61, 9.22], [0.33, 4.6, 8.87], [-4.42, 11.84, 8.87], [-2.05, 8.22, 9.39], [5.76, 5.79, 9.5], [-1.65, 10.65, 9.5], [-4.53, 8.65, 10.71], [0.42, 7.8, 10.71], [-2.06, 8.22, 10.73], [3.78, 6.13, 10.87], [0.33, 2.08, 10.84], [2.46, 6.27, 11.1], [1.65, 2.01, 11.1], [-2.05, 12.33, 11.44], [3.68, 3.69, 11.51], [0.43, 4.52, 11.51], [5.75, 6.58, 12.73], [-1.64, 9.86, 12.73], [-2.06, 12.33, 12.78], [-4.11, 9.91, 13.14], [0.0, 6.53, 13.14], [-4.11, 8.58, 13.14], [0.0, 7.86, 13.14], [2.06, 4.1, 13.52], [-6.53, 9.86, 13.57], [2.43, 6.56, 13.55], [-0.42, 12.74, 14.74], [-3.69, 11.94, 14.74], [2.08, 4.15, 14.88], [-0.45, 10.32, 15.58], [4.51, 6.17, 15.38], [-1.72, 10.26, 15.27], [5.84, 6.19, 15.19], [-6.18, 8.2, 15.66], [-0.38, 16.0, 15.63], [-3.77, 8.69, 15.59], [1.59, 2.4, 16.78], [2.57, 5.74, 16.72], [-6.08, 8.19, 17.03], [0.11, 5.76, 17.02], [-4.15, 10.83, 17.12], [-0.17, 4.53, 17.35], [-3.78, 12.04, 17.41], [-2.42, 8.33, 17.55], [5.82, 5.85, 17.67], [-1.62, 10.74, 18.01], [-4.52, 8.71, 18.79], [0.84, 7.67, 18.89], [-1.23, 8.24, 18.07], [-0.48, 2.02, 7.25], [-3.62, 6.19, 7.25], [-1.64, 1.66, 6.91], [-2.46, 6.55, 6.91], [2.06, 8.21, 7.29], [-0.41, 7.75, 7.46], [4.53, 8.69, 7.47], [1.53, 10.71, 8.63], [-5.63, 5.74, 8.64], [2.07, 8.23, 8.59], [0.04, 14.05, 9.22], [4.07, 10.61, 9.22], [0.33, 12.82, 8.87], [3.8, 11.84, 8.87], [6.17, 8.22, 9.39], [-2.46, 5.79, 9.5], [-1.65, 2.43, 9.5], [3.69, 8.65, 10.71], [0.42, 16.02, 10.71], [6.16, 8.22, 10.73], [-4.44, 6.13, 10.87], [0.33, 10.31, 10.84], [-5.77, 6.27, 11.1], [1.65, 10.23, 11.1], [-2.05, 4.11, 11.44], [3.68, 11.91, 11.51], [0.43, 12.74, 11.51], [-2.47, 6.58, 12.73], [-1.64, 1.64, 12.73], [-2.06, 4.11, 12.78], [4.11, 9.91, 13.14], [0.0, 14.75, 13.14], [4.11, 8.58, 13.14], [-0.0, 16.08, 13.14], [2.07, 12.32, 13.51], [1.7, 9.85, 13.58], [-5.79, 6.58, 13.54], [-0.37, 4.52, 14.75], [-3.67, 3.7, 14.68], [2.05, 12.25, 14.86], [-0.34, 2.07, 15.4], [-3.69, 6.14, 15.36], [-1.66, 2.0, 15.17], [-2.38, 6.29, 15.24], [2.04, 8.28, 15.72], [-0.41, 7.79, 15.63], [4.47, 8.71, 15.56], [1.6, 10.65, 16.77], [-5.63, 5.75, 16.72], [2.36, 8.26, 17.06], [0.12, 13.89, 17.0], [4.09, 10.91, 16.99], [-0.21, 12.69, 17.39], [-3.72, 3.88, 17.31], [5.82, 8.37, 17.47], [-2.32, 5.81, 17.86], [-1.56, 2.51, 17.59], [3.9, 9.14, 18.82], [0.59, 15.46, 19.0], [6.93, 8.14, 18.1], [4.77, 9.77, 31.49], [-2.09, 2.91, 30.54], [6.14, 8.4, 30.54], [-0.72, 1.54, 29.31], [4.76, 9.76, 27.26], [2.0, 9.78, 25.05], [6.14, 8.4, 23.96], [-2.11, 2.87, 24.05], [4.76, 9.74, 22.91], [1.29, 10.45, 20.26], [-0.71, 4.29, 31.49], [0.66, 5.65, 30.54], [0.66, 2.92, 30.54], [2.02, 4.28, 29.31], [-0.72, 4.28, 27.26], [-3.51, 4.28, 25.08], [0.68, 2.89, 24.02], [0.64, 5.64, 24.07], [-0.73, 4.25, 23.02], [-2.64, 3.35, 20.41], [2.03, 7.03, 31.49], [3.4, 8.39, 30.54], [3.4, 5.66, 30.54], [4.76, 7.02, 29.31], [2.02, 7.02, 27.26], [-0.73, 7.03, 25.13], [3.37, 5.66, 24.06], [3.37, 8.4, 23.96], [1.98, 6.98, 22.95], [-0.88, 6.48, 20.88], [-0.71, 15.25, 31.49], [-7.57, 8.39, 30.54], [0.66, 13.88, 30.54], [-6.2, 7.02, 29.31], [-0.72, 15.24, 27.26], [4.74, 7.05, 25.11], [0.67, 13.88, 23.9], [-7.55, 8.39, 23.91], [-0.75, 15.24, 22.91], [4.48, 6.73, 20.68], [-6.2, 9.77, 31.49], [-4.83, 11.14, 30.54], [-4.82, 8.4, 30.54], [-3.46, 9.76, 29.31], [-6.2, 9.76, 27.26], [-0.69, 1.51, 25.1], [-4.82, 8.39, 23.98], [-4.82, 11.15, 24.07], [-6.13, 9.81, 22.92], [0.25, 1.89, 20.28], [-3.45, 12.51, 31.49], [-2.09, 13.88, 30.54], [-2.08, 11.14, 30.54], [-0.72, 12.5, 29.31], [-3.46, 12.5, 27.26], [2.02, 4.28, 25.16], [-2.05, 11.15, 24.07], [-2.07, 13.9, 24.06], [-3.45, 12.53, 22.99], [1.93, 4.68, 20.4], [2.03, 12.51, 31.49], [-4.83, 5.65, 30.54], [3.4, 11.14, 30.54], [-3.46, 4.28, 29.31], [2.02, 12.5, 27.26], [-0.68, 12.52, 25.1], [3.37, 11.14, 23.88], [-4.84, 5.65, 23.9], [2.01, 12.51, 22.81], [-1.07, 13.03, 20.53], [-3.45, 7.03, 31.49], [-2.09, 8.39, 30.54], [-2.08, 5.66, 30.54], [-0.72, 7.02, 29.31], [-3.46, 7.02, 27.26], [-6.19, 7.02, 25.05], [-2.12, 5.64, 24.05], [-2.08, 8.39, 24.02], [-3.42, 7.05, 22.89], [-4.89, 5.84, 20.08], [-0.71, 9.77, 31.49], [0.66, 11.14, 30.54], [0.66, 8.4, 30.54], [2.02, 9.76, 29.31], [-0.72, 9.76, 27.26], [-3.44, 9.76, 25.12], [0.63, 8.41, 23.97], [0.65, 11.15, 23.92], [-0.75, 9.77, 22.89], [-3.28, 10.15, 20.96]], "relaxed_positions_A": [[-0.48, 10.24, 7.25], [4.6, 6.19, 7.25], [-1.64, 9.88, 6.91], [5.76, 6.55, 6.91], [-6.16, 8.21, 7.29], [-0.41, 15.97, 7.46], [-3.69, 8.69, 7.47], [1.53, 2.49, 8.63], [2.59, 5.74, 8.64], [-6.15, 8.23, 8.59], [0.04, 5.83, 9.22], [-4.15, 10.61, 9.22], [0.33, 4.6, 8.87], [-4.42, 11.84, 8.87], [-2.05, 8.22, 9.39], [5.76, 5.79, 9.5], [-1.65, 10.65, 9.5], [-4.53, 8.65, 10.71], [0.42, 7.8, 10.71], [-2.06, 8.22, 10.73], [3.78, 6.13, 10.87], [0.33, 2.08, 10.84], [2.46, 6.27, 11.1], [1.65, 2.01, 11.1], [-2.05, 12.33, 11.44], [3.68, 3.69, 11.51], [0.43, 4.52, 11.51], [5.75, 6.58, 12.73], [-1.64, 9.86, 12.73], [-2.06, 12.33, 12.78], [-4.11, 9.91, 13.14], [0.0, 6.53, 13.14], [-4.11, 8.58, 13.14], [0.0, 7.86, 13.14], [2.05, 4.1, 13.54], [-6.56, 9.87, 13.54], [2.45, 6.56, 13.56], [-0.37, 12.71, 14.73], [-3.74, 11.94, 14.75], [2.07, 4.12, 14.91], [-0.39, 10.28, 15.39], [4.53, 6.13, 15.29], [-1.71, 10.16, 15.25], [5.85, 6.38, 15.19], [-6.17, 8.16, 15.67], [-0.4, 15.98, 15.62], [-3.75, 8.7, 15.56], [1.58, 2.39, 16.78], [2.57, 5.72, 16.77], [-6.15, 8.19, 17.04], [0.16, 5.74, 17.14], [-4.21, 10.81, 17.17], [-0.22, 4.49, 17.34], [-3.76, 12.01, 17.41], [-2.5, 8.29, 17.59], [5.83, 5.83, 17.65], [-1.64, 10.69, 17.95], [-4.54, 8.75, 18.81], [0.77, 7.66, 18.88], [-1.29, 8.22, 18.07], [-0.48, 2.02, 7.25], [-3.62, 6.19, 7.25], [-1.64, 1.66, 6.91], [-2.46, 6.55, 6.91], [2.06, 8.21, 7.29], [-0.41, 7.75, 7.46], [4.53, 8.69, 7.47], [1.53, 10.71, 8.63], [-5.63, 5.74, 8.64], [2.07, 8.23, 8.59], [0.04, 14.05, 9.22], [4.07, 10.61, 9.22], [0.33, 12.82, 8.87], [3.8, 11.84, 8.87], [6.17, 8.22, 9.39], [-2.46, 5.79, 9.5], [-1.65, 2.43, 9.5], [3.69, 8.65, 10.71], [0.42, 16.02, 10.71], [6.16, 8.22, 10.73], [-4.44, 6.13, 10.87], [0.33, 10.31, 10.84], [-5.77, 6.27, 11.1], [1.65, 10.23, 11.1], [-2.05, 4.11, 11.44], [3.68, 11.91, 11.51], [0.43, 12.74, 11.51], [-2.47, 6.58, 12.73], [-1.64, 1.64, 12.73], [-2.06, 4.11, 12.78], [4.11, 9.91, 13.14], [0.0, 14.75, 13.14], [4.11, 8.58, 13.14], [0.0, 16.08, 13.14], [2.03, 12.32, 13.52], [1.65, 9.86, 13.56], [-5.77, 6.57, 13.56], [-0.33, 4.5, 14.76], [-3.72, 3.72, 14.68], [2.06, 12.29, 14.87], [-0.37, 2.07, 15.3], [-3.74, 6.15, 15.06], [-1.69, 1.85, 15.16], [-2.45, 6.32, 15.3], [2.07, 8.19, 15.69], [-0.43, 7.78, 15.65], [4.48, 8.7, 15.56], [1.6, 10.64, 16.76], [-5.62, 5.77, 16.73], [2.27, 8.22, 17.04], [0.15, 13.85, 17.06], [4.06, 10.89, 17.02], [-0.26, 12.63, 17.31], [-3.75, 3.88, 17.25], [5.76, 8.34, 17.54], [-2.27, 5.79, 17.94], [-1.58, 2.48, 17.57], [3.87, 9.15, 18.86], [0.59, 15.47, 18.97], [6.92, 8.16, 18.06], [4.79, 9.76, 31.6], [-2.06, 2.91, 30.65], [6.16, 8.39, 30.65], [-0.7, 1.54, 29.42], [4.78, 9.76, 27.37], [2.02, 9.79, 25.14], [6.15, 8.39, 24.02], [-2.09, 2.85, 24.11], [4.79, 9.73, 22.92], [1.25, 10.52, 20.12], [-0.69, 4.28, 31.6], [0.68, 5.65, 30.65], [0.68, 2.91, 30.65], [2.04, 4.28, 29.42], [-0.7, 4.28, 27.37], [-3.5, 4.27, 25.17], [0.7, 2.88, 24.1], [0.66, 5.63, 24.15], [-0.7, 4.23, 23.03], [-2.71, 3.39, 20.4], [2.05, 7.02, 31.6], [3.42, 8.39, 30.65], [3.42, 5.65, 30.65], [4.79, 7.02, 29.42], [2.04, 7.02, 27.37], [-0.72, 7.03, 25.21], [3.39, 5.66, 24.14], [3.39, 8.4, 24.03], [2.0, 6.96, 22.98], [-0.8, 6.55, 20.97], [-0.69, 15.24, 31.6], [-7.54, 8.39, 30.65], [0.68, 13.87, 30.65], [-6.18, 7.02, 29.42], [-0.7, 15.24, 27.37], [4.77, 7.05, 25.23], [0.69, 13.87, 23.95], [-7.53, 8.38, 23.96], [-0.74, 15.22, 22.93], [4.54, 6.78, 20.71], [-6.17, 9.76, 31.6], [-4.8, 11.13, 30.65], [-4.8, 8.39, 30.65], [-3.44, 9.76, 29.42], [-6.18, 9.76, 27.37], [-0.67, 1.49, 25.2], [-4.79, 8.38, 24.03], [-4.8, 11.15, 24.15], [-6.1, 9.82, 22.95], [0.21, 1.9, 20.28], [-3.43, 12.5, 31.6], [-2.06, 13.87, 30.65], [-2.06, 11.13, 30.65], [-0.7, 12.5, 29.42], [-3.44, 12.5, 27.37], [2.04, 4.27, 25.28], [-2.03, 11.14, 24.12], [-2.05, 13.9, 24.14], [-3.43, 12.53, 23.02], [1.97, 4.61, 20.49], [2.05, 12.5, 31.6], [-4.8, 5.65, 30.65], [3.42, 11.13, 30.65], [-3.44, 4.28, 29.42], [2.04, 12.5, 27.37], [-0.65, 12.5, 25.19], [3.39, 11.14, 23.91], [-4.83, 5.64, 23.93], [2.02, 12.5, 22.78], [-1.04, 13.04, 20.53], [-3.43, 7.02, 31.6], [-2.06, 8.39, 30.65], [-2.06, 5.65, 30.65], [-0.7, 7.02, 29.42], [-3.44, 7.02, 27.37], [-6.17, 7.0, 25.13], [-2.11, 5.62, 24.1], [-2.06, 8.39, 24.06], [-3.41, 7.04, 22.9], [-4.92, 5.89, 20.04], [-0.69, 9.76, 31.6], [0.68, 11.13, 30.65], [0.68, 8.39, 30.65], [2.04, 9.76, 29.42], [-0.7, 9.76, 27.37], [-3.41, 9.75, 25.21], [0.66, 8.4, 24.03], [0.68, 11.15, 23.95], [-0.73, 9.76, 22.88], [-3.33, 10.12, 21.01]], "largest_force_eV_per_A": 0.275}, "notes_on_the_results": {"warnings": ["The joined cell has rearranged, moving an atom of Bi in Gd₂BiO₂ by 1.8 Å, and another search could end elsewhere.", "The crystals have begun to react or mix, and the values include that. These atoms have lost at least half of their shortest bonds to their own crystal, and are bonded to the other: 1 Bi of Gd₂BiO₂ (from Gd to Y).", "Alone, the slab of Gd₂BiO₂ has rearranged, moving an atom of Bi by 3.5 Å. Its bare levels are that slab's, and the work is measured against it.", "Relaxation hadn't settled in the joined cell (0.28 eV/Å)."]}, "run_times": ["structure search with the learned potential PET-MAD and D3 (210 atoms): 601 s on 16 vCPUs (Intel Xeon).", "r²SCAN+rVV10 relaxation of a slab in our DFT code, 10 runs (90 to 210 atoms): 1,037 to 14,832 s each on 16 vCPUs (AMD EPYC, Intel Xeon).", "r²SCAN+rVV10 single point of a slab in our DFT code, 3 runs (210 atoms): 859 to 4,558 s each on 60 vCPUs (AMD EPYC, Intel Xeon).", "r²SCAN+rVV10 relaxation of a slab in our DFT code, 3 runs (120 atoms): 339 to 496 s each on 16 vCPUs (Intel Xeon).", "r²SCAN+rVV10 single point of a slab in our DFT code, 3 runs (120 atoms): 83 to 170 s each on 16 vCPUs (AMD EPYC, Intel Xeon).", "r²SCAN+rVV10 single point of a slab in our DFT code, 2 runs (90 atoms): 815 to 865 s each on 16 vCPUs (Intel Xeon)."]}